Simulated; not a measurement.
{"formula": "Zn5SeS4", "space_group": "P3m1", "property": "second-order optical susceptibility", "method": {"name": "r²SCAN perturbation theory to third order, for the electrons at low frequency with the ions held", "program": "The DFT code, with our own scripts for the figures over directions", "known_error": "In our tests on 17 crystals with gaps over 1.5 eV in r²SCAN, a main entry was typically 15% from the one measured with infrared light and at worst 3 times it, in NaNO₂, and small entries were far rougher."}, "notes": ["The response has local fields but no excitons, and keeps r²SCAN's own gap, which is about 2.2 eV on its k-mesh, though a mesh can miss the band edges.", "d is half of χ⁽²⁾, in Voigt's notation with x along a and z along c. Symmetry, and Kleinman's at low frequency, gives the entries that aren't listed, and all change sign in the inverted crystal.", "A powder's d is Kurtz and Perry's root mean square over orientations, which ignores phase matching. The largest d is a size, without its sign.", "The remaining notes are on the crystal's structure and ground state.", "The gap in r²SCAN is typically 20 to 30% too narrow, by our tests."], "caution": "The crystal's structure or ground state is in some doubt; see the notes after the results.", "structure": {"cell": {"a": 3.845, "c": 31.56}, "sites": [["Zn", "1a", 0, 0, 0], ["Zn", "1a", 0, 0, 0.1965], ["Zn", "1a", 0, 0, 0.3933], ["Zn", "1a", 0, 0, 0.59], ["Zn", "1a", 0, 0, 0.7951], ["Zn", "1b", "1/3", "2/3", 0.0982], ["Zn", "1b", "1/3", "2/3", 0.2949], ["Zn", "1b", "1/3", "2/3", 0.4916], ["Zn", "1b", "1/3", "2/3", 0.688], ["Zn", "1b", "1/3", "2/3", 0.8929], ["Se", "1a", 0, 0, 0.7173], ["Se", "1a", 0, 0, 0.9222], ["S", "1a", 0, 0, 0.1224], ["S", "1a", 0, 0, 0.3191], ["S", "1a", 0, 0, 0.5158], ["S", "1b", "1/3", "2/3", 0.024], ["S", "1b", "1/3", "2/3", 0.2208], ["S", "1b", "1/3", "2/3", 0.4175], ["S", "1b", "1/3", "2/3", 0.6142], ["S", "1b", "1/3", "2/3", 0.8191]], "relaxed_in": "r²SCAN", "starting_structure": "a calculated one from the Alexandria database"}, "values": {"powder_d_pm_per_V": 6.28, "largest_d_with_pump_and_harmonic_polarised_alike_pm_per_V": 13.3, "light_polarised_for_that_d": "along c", "d_pm_per_V": {"d33": -13.3, "d31": 4.96, "d22": -0.57}, "refractive_indices_for_light_polarised": {"across c": 2.352, "along c": 2.372}, "miller_ratio_pm_per_V": 0.066}, "ground_state": {"method": "r²SCAN", "program": "dft", "energy_above_hull_meV_per_atom": 11, "magnetic_order": "none"}, "notes_on_the_results": {"notes": ["Miller's ratio is the powder's d over the cube of the mean linear susceptibility. The run bounds its own numerical error at 0.02 pm/V in an entry of d.", "The remaining notes are on the crystal's structure and ground state.", "Another structure of this formula, one from the Materials Project in space group I-4m2, lies 5 meV per atom below the crystal."]}, "run_times": {"this_property": ["r²SCAN DFPT Raman tensors and χ⁽²⁾ with their ground state (20 atoms, 36 k-points, 200-point k-mesh for the density and further k-points of its own for the field's response): 8.9 min on 16 vCPUs (Intel Xeon)."]}}